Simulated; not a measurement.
{"formula": "C5H6O4Zn", "space_group": "P2/c", "property": "effective masses", "method": {"name": "r²SCAN+rVV10 without spin–orbit coupling or phonons, as the bare bands' conductivity masses, averaged over each edge's carriers at 300 K", "program": "The DFT code and BoltzTraP2 26.3.1"}, "notes": ["A carrier's mass is the harmonic mean over directions.", "The distance to the next band is the least at one k-point, among the states within 0.1 eV of the edge.", "Coordinates of k are in the reciprocal axes of the conventional cell.", "The remaining notes are on the crystal's structure and ground state.", "The gap in r²SCAN+rVV10 is typically 20 to 30% too narrow, by our tests."], "caution": "Some of these results are doubtful; see the notes after them.", "structure": {"cell": {"a": 13.613, "b": 4.729, "c": 9.09, "beta": 89.23}, "sites": [["Zn", "4g", 0.2471, 0.0186, 0.5032], ["H", "4g", 0.03, 0.2404, 0.4075], ["H", "4g", 0.0413, 0.2873, 0.6759], ["H", "4g", 0.1136, 0.2521, 0.2622], ["H", "4g", 0.3769, 0.4472, 0.6037], ["H", "4g", 0.4568, 0.1593, 0.5931], ["H", "4g", 0.4637, 0.3818, 0.3308], ["C", "2e", 0, 0.573, 0.25], ["C", "2f", 0.5, 0.5192, 0.25], ["C", "4g", 0.0703, 0.388, 0.3361], ["C", "4g", 0.1419, 0.4549, 0.9301], ["C", "4g", 0.3534, 0.1411, 0.7675], ["C", "4g", 0.4226, 0.3079, 0.6706], ["O", "4g", 0.1302, 0.1915, 0.9476], ["O", "4g", 0.2126, 0.4175, 0.4903], ["O", "4g", 0.2832, -0.0034, 0.2108], ["O", "4g", 0.3646, 0.1396, 0.9053]], "relaxed_in": "r²SCAN+rVV10", "starting_structure": "a measured one from the Crystallography Open Database"}, "values": {"electron_mass_mₑ": 3.4, "electron_masses_by_direction_mₑ": {"along b": 1.4, "along c": 7.4, "normal to the bc plane": 36}, "electron_density_of_states_mass_mₑ": 3.9, "effective_density_of_conduction_states_at_300_K_per_cm3": 1.9e+20, "conduction_bottom_at": "Γ", "distance_to_the_next_conduction_band_eV": 0.0, "hole_mass_mₑ": 6.8, "hole_masses_by_direction_mₑ": {"along b": 4.5, "at 18° from the normal to the ab plane": 6.8, "at 18° from a": 14}, "hole_density_of_states_mass_mₑ": 6.1, "effective_density_of_valence_states_at_300_K_per_cm3": 3.8e+20, "valence_top_at": "zone-boundary point k = (0, 0.5, 0)", "distance_to_the_next_valence_band_eV": 0.0}, "ground_state": {"method": "r²SCAN+rVV10", "program": "dft", "energy_above_hull_meV_per_atom": 105, "magnetic_order": "none"}, "notes_on_the_results": {"notes": ["The remaining notes are on the crystal's structure and ground state.", "Its volume ends 5% smaller than in the measured structure from which it began."], "on_the_method": {"known_error": "We have no test on bands as narrow as its electrons' and holes', whose masses depend strongly on the functional, and whose real carriers often hop as small polarons."}}, "run_times": {"this_property": ["r²SCAN+rVV10 single point with band energies, 5 runs (64 atoms, 16 k-points): from 15 s (bands at 33 k-points) to 77 s (bands at 320 k-points) on 16 vCPUs (AMD EPYC), summing to 3.7 min.", "BoltzTraP2, band interpolation and Boltzmann transport (64 atoms, 15 bands, 291 irreducible k-points): 5 s on 4 vCPUs (AMD EPYC).", "Together these used 59 vCPU-minutes."]}}